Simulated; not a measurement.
{"formula": "Ca2CrRuO6", "space_group": "C2/m", "property": "band gap and magnetic moments under pressure", "method": {"name": "r²SCAN+U (U = 1 eV on Cr), from cells of slightly less and more volume with the shape and atoms relaxed, at 0 K", "program": "dft", "known_error": "In our tests of r²SCAN on nine mostly stiff crystals without moments, the gap's dE/d ln V was on average 1.0 eV from the measured one and its dE/dP 7 meV per GPa, though a soft crystal's error per GPa can be many times that, and those tests say nothing of a magnet's slopes."}, "notes": ["The remaining notes are on the crystal's structure and ground state.", "r²SCAN+U can choose the wrong magnetic order, or give one to a crystal that really has none."], "caution": "Some of these results are doubtful; see the notes after them.", "structure": {"cell": {"a": 9.318, "b": 5.39, "c": 5.431, "beta": 125.6}, "sites": [["Ca", "4i", 0.2502, 0, 0.7369], ["Cr", "2a", 0, 0, 0], ["Ru", "2d", 0, 0.5, 0.5], ["O", "4i", 0.2512, 0, 0.1624], ["O", "8j", 0.0488, 0.2502, 0.2996]], "relaxed_in": "r²SCAN+U (U = 1 eV on Cr)", "starting_structure": "a calculated one from the Alexandria database"}, "values": {"gap_slope_with_pressure_meV_per_GPa": -5.0, "gap_slope_with_log_volume_eV": 0.92, "least_direct_gap_slope_with_log_volume_eV": 1.29, "log_moment_slope_with_log_volume": 0.49, "hydrostatic_bulk_modulus_GPa": 184}, "ground_state": {"method": "r²SCAN+U", "program": "dft", "energy_above_hull_meV_per_atom": 17, "band_gap_eV": 0.85, "magnetic_order": "ferrimagnetic"}, "notes_on_the_results": {"notes": ["With 2% less and more volume (steps of 0.02 in ln V), and the shape and atoms relaxed, in the same magnetic order, the pressure changes by +3.84 and −3.52 GPa, which is a bulk modulus of 184 GPa. Each 1% of volume changes a by 0.32%, b by 0.38% and c by 0.25%, and the angles too.", "The r²SCAN+U gap changes by −18 meV when squeezed and by +18 meV when stretched, so dE/d ln V is 0.92 eV and dE/dP is −5.0 meV per GPa.", "The least direct gap changes by −26 meV when squeezed and by +26 meV when stretched, so its dE/d ln V is 1.29 eV and its dE/dP is −7.0 meV per GPa.", "The integral of the spin density's size, which is 0.55 μB per atom, changes by −0.99% when squeezed and by +0.96% when stretched, so d ln m/d ln V is 0.49.", "A slope of under 1 eV in the volume is within the method's error, so even its sign is unsure.", "The remaining notes are on the crystal's structure and ground state.", "The crystal lies 17 meV per atom above another structure of this formula, one built by analogy with a form of Ca₂FeRuO₆, in space group P2_1/c.", "The crystal has moments on Ru, which has no U, and in our tests on such compounds the gap in r²SCAN+U was typically a third of HSE06's.", "The ground state leaves out spin–orbit coupling, which is strong on Ru, and can change or remove the moments, and with them the order and any gap."]}, "run_times": {"this_property": ["r²SCAN+U relaxation in a fixed cell, 7 runs (10 atoms, 7×7×7 k-mesh, spin-polarised): from 9 s (1 step) to 40 s (4 steps) on 16 vCPUs, summing to 2.9 min.", "r²SCAN+U single point with band energies, 3 runs (10 atoms, 7×7×7 k-mesh, spin-polarised): from 12 s (bands at 82 k-points) to 33 s (bands at 79 k-points) on 16 vCPUs (Intel Xeon), summing to 59 s.", "Together these used 63 vCPU-minutes."]}}